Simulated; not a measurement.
{"formula": "Sc4MgRh2", "space_group": "R-3m", "property": "plasma frequency and Fermi velocity", "method": {"name": "r²SCAN", "program": "The DFT code and BoltzTraP2 26.3.1", "known_error": "In our tests on 28 metals, its plasma frequencies missed the measured ones by 13% in the median and were mostly too high, most of all in the magnets Fe and FeSn, at 1.7 and 2.6 times the measured."}, "notes": ["BoltzTraP2 interpolated the bands from 168 irreducible k-points. The sums over the Fermi surface are at 300 K, without spin–orbit coupling. The plasma frequency is Drude's, unscreened. All electrons are taken to have one mean free path λ, which isn't calculated. Correlations that make electrons heavier are left out."], "structure": {"cell": {"a": 4.786, "c": 21.141}, "sites": [["Sc", "6c", 0, 0, 0.1355], ["Sc", "6c", 0, 0, 0.3847], ["Mg", "3a", 0, 0, 0], ["Rh", "6c", 0, 0, 0.2556]], "relaxed_in": "r²SCAN", "starting_structure": "a calculated one from the Alexandria database"}, "values": {"plasma_frequency_eV": 3.19, "rms_fermi_velocity_1e5_m_per_s": 3.19, "resistivity_times_mean_free_path_1e-16_ohm_m2": 17.0, "lowest_plasma_frequency_eV": 2.79, "highest_plasma_frequency_eV": 3.37, "resistivity_times_mean_free_path_along_best_axis_1e-16_ohm_m2": 15.7, "resistivity_times_mean_free_path_along_worst_axis_1e-16_ohm_m2": 20.2}, "ground_state": {"method": "r²SCAN", "program": "dft", "energy_above_hull_meV_per_atom": 75, "magnetic_order": "none"}, "notes_on_the_results": {"notes": ["The plasma frequency is 3.37 eV in the ab plane and 2.79 along c, with a root mean square of 3.19. On their own k-mesh, these sums have 0.76 states per eV and atom at the Fermi level.", "The resistivity times λ is 15.7 × 10⁻¹⁶ Ω m² in the ab plane and 20.2 along c, with a harmonic mean of 17.0."]}, "run_times": {"this_property": ["r²SCAN single point with band energies, 2 runs (7 atoms, 320 k-points): 13 s (bands at 72 k-points) and 15 s (bands at 168 k-points) on 4 vCPUs (AMD EPYC).", "r²SCAN single point with band energies (7 atoms, 320 k-points, bands at 320 k-points): 12 s on 16 vCPUs (AMD EPYC).", "BoltzTraP2, band interpolation and Boltzmann transport, 2 runs (7 atoms, 4 bands): 3 s (168 irreducible k-points) and 4 s (72 irreducible k-points) on 4 vCPUs (AMD EPYC).", "Together these used 5.5 vCPU-minutes."]}}